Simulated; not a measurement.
{"formula": "Na2(SH)I", "space_group": "P2_1/m", "property": "relaxed structure and formation energy", "method": {"name": "r²SCAN", "program": "dft", "known_error": "On compounds other than oxides and halides in our tests, it missed measured formation enthalpies by 0.06 eV per atom and volumes by 1.6% on average. Its competing phases and elements may have used any of our builds. Put on one zero, their energies agreed within 0.13 meV per atom in nine of ten, but about one magnetic run in fifty ended in another state."}, "notes": ["A learned potential took the relaxation's first steps, and DFT finished it. No distortion of lower symmetry was looked for, except any that an order of spins or orbitals brings, so the crystal may be unstable against one.", "The values with spin–orbit coupling rest on a further run, with no atom moved. All the others leave it out.", "The hull is built from a list of measured and predicted phases of these elements, in the same method. Most of those were relaxed by a learned potential and then loosely by DFT, which in a few left the potential's cell as it was.", "The formation energy leaves out zero-point energy, which matters with so much hydrogen.", "A label such as Na1 counts that element's sites, in the structure's order.", "Our list of phases has no other structure of this formula, so none was compared.", "The gap in r²SCAN is typically 20 to 30% too narrow, by our tests.", "With spin–orbit coupling a gap in r²SCAN is usually too narrow, so it needn't be nearer the real one than the gap without."], "structure": {"cell": {"a": 7.153, "b": 4.505, "c": 7.831, "beta": 111.41}, "sites": [["Na", "2e", 0.2011, 0.25, 0.474], ["Na", "2e", 0.7946, 0.25, 0.0051], ["H", "2e", 0.2038, 0.25, 0.8156], ["S", "2e", 0.0016, 0.25, 0.7506], ["I", "2e", 0.5028, 0.25, 0.2516]], "relaxed_in": "r²SCAN", "before_relaxation": {"source": "a calculated one from the Alexandria database", "space_group": "P2_1/m", "cell": {"a": 7.207, "b": 4.514, "c": 7.923, "beta": 111.27}, "sites": [["Na", "2e", 0.2005, 0.25, 0.472], ["Na", "2e", 0.7957, 0.25, 0.005], ["H", "2e", 0.203, 0.25, 0.8106], ["S", "2e", 0.0012, 0.25, 0.7507], ["I", "2e", 0.5026, 0.25, 0.2512]]}}, "values": {"formation_energy_eV_per_atom": -1.085, "energy_above_hull_meV_per_atom": 0, "cohesive_energy_eV_per_atom": 2.83, "band_gap_eV": 4.21, "gap_is_direct": true, "least_direct_gap_eV": 4.21, "density_g_per_cm3": 2.91, "volume_Å3_per_atom": 23.49, "magnetic_order": "none", "formation_energy_with_spin_orbit_eV_per_atom": -1.079, "band_gap_with_spin_orbit_eV": 3.95, "least_direct_gap_with_spin_orbit_eV": 3.95, "dimensions_of_bonding": 3, "is_polar": false, "nearest_neighbours_Å": {"H–S": 1.35, "Na–S": 2.88, "Na–I": 3.23}, "neighbours": {"Na1": "3 S (2 at 2.90 and 1 at 3.00 Å) and 3 I (1 at 3.23 and 2 at 3.29 Å) [NaS₃I₃ octahedron, angles 84 to 102°]", "Na2": "3 S (1 at 2.88 and 2 at 2.97 Å) and 3 I (2 at 3.24 and 1 at 3.32 Å) [NaS₃I₃ octahedron, angles 84 to 101°]", "H": "1 S at 1.35 Å, facing 2 I at 3.25 Å (S–H···I 127°, beyond van der Waals contact)", "S": "1 H at 1.35 Å and 6 Na at 2.88 to 3.00 Å", "I": "6 Na at 3.23 to 3.32 Å"}, "shortest_distances_of_other_pairs_Å": {"Na–Na": 3.73}, "lowest_mixture_of_other_formulas": [{"formula": "NaSH", "space_group": "P2_1/m", "share_of_atoms": 0.6, "formation_energy_eV_per_atom": -0.812, "structure_is_from": "the Materials Project"}, {"formula": "NaI", "space_group": "Fm-3m", "share_of_atoms": 0.4, "formation_energy_eV_per_atom": -1.484, "structure_is_from": "the Materials Project"}], "energy_above_that_mixture_meV_per_atom": -5}, "notes_on_the_results": {"notes": ["Through its 3 S and 3 I, each Na shares edges with 12 Na, and corners with 6 Na (Na–S/I–Na 177 to 178°).", "The formation energy is relative to bcc Na, H₂ molecules, orthorhombic S₈ and solid I₂.", "The relaxed crystal is itself among the listed phases, one from Alexandria.", "No moments survive from a start with parallel spins.", "The band gap is direct, at Γ."]}, "run_times": {"relaxation_and_ground_state": ["The learned potential PET-MAD, first guess at the structure, which DFT may not use (10 atoms): 21 s on 4 vCPUs (Intel Xeon).", "r²SCAN single point, 3 runs (10 atoms): from 11 s (32 k-points) to 33 s (168 k-points) on 4 vCPUs (Intel Xeon), summing to 58 s.", "r²SCAN relaxation (10 atoms, 50 k-points, 5 steps): 14 s on 4 vCPUs (Intel Xeon).", "r²SCAN single point with band energies (10 atoms, 50 k-points, bands at 108 k-points): 5 s on 16 vCPUs (AMD EPYC).", "r²SCAN single point with band energies (10 atoms, 50 k-points, bands at 5 k-points): 16 s on 4 vCPUs (Intel Xeon).", "r²SCAN+SOC single point with band energies, 2 runs (10 atoms, 32 k-points): 5 s (bands at 12 k-points) and 11 s (with a search for the band edges over many further k-points) on 16 vCPUs.", "Together these used 13 vCPU-minutes."]}}